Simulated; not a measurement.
{"formula": "V4C2SbS", "space_group": "P-6m2", "property": "Mössbauer parameters", "of": {"nucleus": "121Sb"}, "method": {"name": "r²SCAN", "program": "dft", "known_error": "In our tests its isomer shifts missed 16 measured ones by 0.5 mm/s on average, and its quadrupole couplings missed 83 measured ones of various elements, three of them Sb's, by 10% in the median."}, "notes": ["The parameters are for atoms at rest. Velocities are for the γ ray of 37.13 keV. The coupling is eQVzz, for the ground level's tabulated quadrupole moment Q of −543 mb (Stone, IAEA, INDC(NDS)-0833, 2021).", "The hyperfine field rests on the calculated magnetic order, leaves out its orbital and dipolar parts, and isn't given as a value. At Sb in Pd₂MnSb it was 15% too large (Phys. Rev. C 13, OSTI 7362589).", "The isomer shift is against InSb, from the density at the nucleus by a straight line that is fitted to the measured shifts of 16 sites. In our tests that line put InSb itself at +0.47 mm/s, and not at zero. How well it ranks similar crystals hasn't been tested.", "Spin–orbit coupling is left out, which can move the gradients at and beside Sb. In our tests it moved some heavy elements' by next to nothing, and Bi's in Bi₂Se₃ by over half.", "The gradients are those of the magnetic state, whose order, uneven filling of the orbitals or slight distortion can give a site a gradient or an asymmetry that the structure's symmetry forbids.", "The remaining notes are on the crystal's structure and ground state.", "r²SCAN can give a metal moments that are too large, or that the real one lacks, and can choose the wrong order."], "caution": "The crystal's structure or ground state is in some doubt; see the notes after the results.", "values": {"sites": {"Sb": {"isomer_shift_mm_per_s": -0.07, "quadrupole_coupling_mm_per_s": 10.76, "Vzz_1e21_V_per_m2": -24.5, "asymmetry": 0, "Vzz_axis": "along c", "contact_hyperfine_field_T": null}}}, "structure": {"cell": {"a": 3.148, "c": 11.583}, "sites": [["V", "2g", 0, 0, 0.3596], ["V", "2h", "1/3", "2/3", 0.1885], ["C", "2i", "2/3", "1/3", 0.2694], ["Sb", "1a", 0, 0, 0], ["S", "1d", "1/3", "2/3", 0.5]], "relaxed_in": "r²SCAN", "starting_structure": "a calculated one from the Open Quantum Materials Database"}, "ground_state": {"method": "r²SCAN", "program": "dft", "energy_above_hull_meV_per_atom": 126, "magnetic_order": "antiferromagnetic", "kind_of_order_is_decided_in_this_method": false}, "notes_on_the_results": {"notes": ["At Sb the calculation gives a contact hyperfine field of size 17.1 T.", "By Löwdin's projections, Sb's valence shell holds 1.64 s and 3.52 p electrons, of which the p orbital along the axis of Vzz holds 1.36 electrons, and the two across it 1.08 each on average. These counts move charge from anions to cations, so they compare only between sites with like neighbours, and to about 0.03 electron. In our tests such counts followed large changes of a gradient, but not always those of about 10%. In a few test crystals an s electron was worth about −19 mm/s of shift, and a p electron +1.", "The remaining notes are on the crystal's structure and ground state.", "The magnetic order is undecided, since the lowest states are too close to rank with confidence."]}, "run_times": {"this_property": ["r²SCAN single point with electric field gradients, 2 runs (16 atoms, spin-polarised): 36 s (768 k-points) and 38 s (1,200 k-points) on 16 vCPUs (AMD EPYC).", "r²SCAN single point (16 atoms, 900 k-points, spin-polarised): 57 s on 16 vCPUs (AMD EPYC).", "Together these used 35 vCPU-minutes."]}}